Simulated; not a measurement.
{"formula": "Ba2BiZrO6", "space_group": "P-1", "property": "surface energy and work function", "of": {"face": "(1 0 0)", "termination": "half a plane of Bi, with O at 1.09 Å beneath it as cut"}, "method": {"name": "r²SCAN on a slab", "program": "dft", "known_error": "In our r²SCAN tests, work functions were 0.2 eV too low on average and up to 0.7 (37 faces of 16 crystals), and five elements' mean surface energies within 21% of measurement; compounds' are untested."}, "notes": ["The surface stress is rough: in our test on one face of a metal, it went from 0.8 to 1.9 N/m with the mesh and the thickness.", "The cut leaves half of one plane on each side, and a face that ends in a whole plane can have very different values.", "The cut breaks 18.9 Ba–O (2.82 to 3.34 Å) and 9.4 Bi–O (2.23 Å) bonds per nm², for the two new faces together.", "The slab is bare and stoichiometric. A learned potential (PET-OMat) chose its cut and starting positions, from which r²SCAN relaxed it, with its middle held. A reconstruction may have been missed, and no other thickness was tried.", "The values leave out spin–orbit coupling."], "caution": "Some of these results are doubtful; see the notes after them.", "structure": {"cell": {"a": 6.039, "b": 6.042, "c": 6.06, "alpha": 60.22, "beta": 60.16, "gamma": 89.91}, "sites": [["Ba", "2i", 0.2479, 0.7476, 0.5011], ["Bi", "1a", 0, 0, 0], ["Zr", "1e", 0.5, 0.5, 0], ["O", "2i", 0.2211, 0.2959, 0.999], ["O", "2i", 0.2416, 0.2749, 0.4841], ["O", "2i", 0.3097, 0.7935, 0.9705]], "relaxed_in": "r²SCAN", "starting_structure": "a calculated one from the Alexandria database", "slab": {"atoms": 60, "thickness_A": 14.9, "surface_cell": {"a": 6.07, "b": 10.47, "gamma": 90.2}}}, "values": {"surface_energy_J_per_m2": 0.65, "work_function_eV": 3.0, "tensile_surface_stress_averaged_over_directions_N_per_m": 1.1, "outer_atoms_move_out_from_slab_middle_A": {"Bi": -0.23}}, "ground_state": {"method": "r²SCAN", "program": "dft", "energy_above_hull_meV_per_atom": 56, "magnetic_order": "none"}, "notes_on_the_results": {"notes": ["Relaxed in a learned potential, the crystal itself gains a little by distorting, which may have lowered this surface energy by up to 0.06 J/m².", "The remaining notes are on the crystal's structure and ground state.", "By the formula's charges, its Bi has a partly filled s shell, so in the real crystal those ions may split into two valences and open a gap. In our tests BaBiO₃, SrBiO₃ and BiO₂ were metals with one Bi site, but had gaps in lower forms with two."]}, "run_times": {"this_property": ["The learned potential PET-OMat, first guess at the structure, which DFT may not use (10 atoms): 9 s on 4 vCPUs (Intel Xeon).", "The learned potential PET-OMat, screening and relaxations of candidate slabs, 4 runs (at most 112 atoms): from 80 s (1 face) to 6.2 min (12 faces) on 16 vCPUs (AMD EPYC), summing to 11 min.", "r²SCAN relaxation in a fixed cell, 4 runs (cell with vacuum): from 79 s (40 atoms, 30 k-points, 8 steps) to 3.9 min (60 atoms, 24 k-points, 7 steps) on 16 vCPUs (Intel Xeon), summing to 10 min.", "r²SCAN single point, 7 runs: from 54 s (20 atoms, 756 k-points) to 2.6 min (60 atoms, 54 k-points, cell with vacuum) on 16 vCPUs, summing to 10 min.", "r²SCAN single point with band energies, 2 runs (40 atoms, 63 k-points, bands at 20 k-points, cell with vacuum): 99 s to 2.0 min each on 16 vCPUs (Intel Xeon).", "Together these used 9.3 vCPU-hours.", "These runs were for 4 cuts of its faces together."]}}